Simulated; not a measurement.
{"formula": "Hf5Co6Al", "space_group": "Immm", "property": "orbital make-up of the electronic states", "method": {"name": "r²SCAN, with Löwdin's projections of the states", "program": "our DFT code", "known_error": "In our tests on 61 crystals, our DFT code and VASP agreed within 0.05 eV on a centre and 1 point on a share nine times in ten, but another choice of orbitals often changes a share by 10 to 60% of itself, and typically moves a centre by 0.1 eV, or by 0.3 for an early metal's d and 0.7 for a metal's p."}, "notes": ["Our DFT code projects the states on free atoms' orbitals, made orthogonal by Löwdin's method, and our own script averages over energy, so counts and shares are approximate.", "A shell's centre is the mean energy of the middle 80% of its filled states, over all its element's atoms, and its marks are the means around their 10% and 90% points. Its count includes its share of the bonds, so a formally empty shell has one too.", "Energies are from the Fermi level, and states are counted down to −12 eV, or −17 for Hf 5d and Al 3p. A shell may have gaps between its marks, so its centre is a mean and needn't be a level. Weight in a distant band can pull a mark far out, and the centre too.", "Densities of states are of both spins, and are converged to about 5%, except beside narrow peaks and in dips. Those at the Fermi level are averaged over about 0.1 eV, so beside a steep edge they take in its tail.", "The rest of the states lies in shells that aren't named, such as most elements' outer s, or in no orbital, as between the atoms. Most metals' empty p shells aren't projected on, so their neighbours' counts and shares take in part of that weight.", "These states are calculated without spin–orbit coupling, which would split Hf 5d.", "The remaining notes are on the crystal's structure and ground state.", "r²SCAN puts the magnetic metals Cr, Fe and Co too low in energy beside many of their compounds, so one that has been made can seem unstable, most of all where that element is among its competing phases.", "r²SCAN can give a metal moments that are too large, or that the real one lacks, and can choose the wrong order."], "structure": {"cell": {"a": 4.409, "b": 6.251, "c": 13.248}, "sites": [["Hf", "2a", 0, 0, 0], ["Hf", "4i", 0, 0, 0.3408], ["Hf", "4j", 0.5, 0, 0.169], ["Co", "4h", 0, 0.2545, 0.5], ["Co", "8l", 0, 0.2492, 0.1666], ["Al", "2d", 0.5, 0, 0.5]], "relaxed_in": "r²SCAN", "starting_structure": "a calculated one from the Alexandria database"}, "values": {"filled_shells": {"Hf 5d": {"electrons_per_atom": 3.2, "centre_eV": -2.67, "lower_mark_eV": -4.6, "upper_mark_eV": -0.8}, "Co 3d": {"electrons_per_atom": 7.8, "centre_eV": -2.33, "lower_mark_eV": -3.8, "upper_mark_eV": -1.2}, "Al 3p": {"electrons_per_atom": 2.6, "centre_eV": -3.27, "lower_mark_eV": -5.8, "upper_mark_eV": -0.7}}, "states_at_the_fermi_level_per_eV_per_atom": 0.32, "mean_states_per_eV_per_atom_in_ranges_from_the_fermi_level": {"−1.5 to 0 eV": 0.84, "−0.3 to 0 eV": 0.34, "0 to 0.3 eV": 0.29, "0 to 1.5 eV": 0.71}, "shares_at_the_fermi_level_percent": {"Hf 5d": 50, "Co 3d": 23, "Al 3p": 6, "the rest": 21}, "states_at_the_fermi_level_per_eV_per_atom_of_its_element": {"Hf 5d": 0.39, "Co 3d": 0.15, "Al 3p": 0.24}}, "ground_state": {"method": "r²SCAN", "program": "our DFT code", "energy_above_hull_meV_per_atom": 26, "magnetic_order": "ferromagnetic"}, "notes_on_the_results": {"notes": ["Within 1.5 eV of the Fermi level the density of states, per eV and atom and averaged over about 0.1 eV, is highest (1.79) at −1.45 eV. Within 1.5 eV of the Fermi level it is lowest (0.28) at +0.15 eV."]}, "run_times": {"this_property": ["Our DFT code, r²SCAN single point with density of states (12 atoms, 9×9×9 k-mesh, 16×16×16 k-mesh for the density of states, spin-polarised): 6.3 min on 16 vCPUs (Intel Xeon)."]}}